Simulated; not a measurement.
{"formula": "Mg6IrAg3", "space_group": "P2_1/m", "property": "electric field gradients and quadrupole couplings", "method": {"name": "r²SCAN", "program": "dft", "known_error": "These runs use's own PAW data, which differ from the ground state's."}, "notes": ["The gradients are for atoms at rest. Vzz is the tensor's principal value of largest size. A coupling is the size of eQVzz/h, for the isotope's tabulated quadrupole moment Q (Stone, IAEA, INDC(NDS)-0833, 2021). A site's number counts its element's sites in the structure's order.", "Spin–orbit coupling is left out, which can move the gradients at and beside Ir. In our tests it moved some heavy elements' by next to nothing, and Bi's in Bi₂Se₃ by over half."], "caution": "Some of these results are doubtful; see the notes after them.", "structure": {"cell": {"a": 8.081, "b": 4.611, "c": 9.915, "beta": 105.59}, "sites": [["Mg", "2e", 0.0403, 0.25, 0.4015], ["Mg", "2e", 0.2771, 0.25, 0.995], ["Mg", "2e", 0.3571, 0.25, 0.2906], ["Mg", "2e", 0.4363, 0.25, 0.6065], ["Mg", "2e", 0.641, 0.25, 0.1743], ["Mg", "2e", 0.8545, 0.25, 0.8124], ["Ir", "2e", 0.5564, 0.25, 0.8843], ["Ag", "2e", 0.1495, 0.25, 0.7051], ["Ag", "2e", 0.7454, 0.25, 0.5073], ["Ag", "2e", 0.9506, 0.25, 0.1007]], "relaxed_in": "r²SCAN", "starting_structure": "a calculated one from the Alexandria database"}, "values": {"sites": {"Mg1": {"Vzz_1e21_V_per_m2": 0.34, "asymmetry": 0.57, "isotope": "25Mg", "quadrupole_coupling_size_MHz": 1.63, "highest_NQR_line_MHz": 0.463}, "Mg2": {"Vzz_1e21_V_per_m2": -0.71, "asymmetry": 0.65, "isotope": "25Mg", "quadrupole_coupling_size_MHz": 3.44, "highest_NQR_line_MHz": 0.962}, "Mg3": {"Vzz_1e21_V_per_m2": 0.99, "asymmetry": 0.13, "isotope": "25Mg", "quadrupole_coupling_size_MHz": 4.77, "highest_NQR_line_MHz": 1.43}, "Mg4": {"Vzz_1e21_V_per_m2": -1.41, "asymmetry": 0.07, "isotope": "25Mg", "quadrupole_coupling_size_MHz": 6.78, "highest_NQR_line_MHz": 2.03}, "Mg5": {"Vzz_1e21_V_per_m2": -0.81, "asymmetry": 0.6, "isotope": "25Mg", "quadrupole_coupling_size_MHz": 3.92, "highest_NQR_line_MHz": 1.11}, "Mg6": {"Vzz_1e21_V_per_m2": -1.52, "asymmetry": 0.13, "isotope": "25Mg", "quadrupole_coupling_size_MHz": 7.29, "highest_NQR_line_MHz": 2.18}, "Ir": {"Vzz_1e21_V_per_m2": -2.34, "asymmetry": 0.92, "Vzz_axis": "at 30° to its shortest bond (to Mg)", "isotope": "191Ir", "quadrupole_coupling_size_MHz": 46.2, "highest_NQR_line_MHz": 26.2}, "Ag1": {"Vzz_1e21_V_per_m2": -2.86, "asymmetry": 0.19}, "Ag2": {"Vzz_1e21_V_per_m2": 2.54, "asymmetry": 0.05}, "Ag3": {"Vzz_1e21_V_per_m2": -2.82, "asymmetry": 0.17}}}, "ground_state": {"method": "r²SCAN", "program": "dft", "energy_above_hull_meV_per_atom": 46, "magnetic_order": "none"}, "notes_on_the_results": {"notes": ["At Ir, a coarser mesh of k-points changes the gradient by 7%.", "By Löwdin's projections in the DFT code, Ir's d orbitals hold 8.77 electrons, and dxy + dx²−y² − (dxz + dyz)/2 − dz² is +0.01, with z along the axis of Vzz. These counts move charge from anions to cations, so they compare only between sites with like neighbours, and to about 0.03 electron. A positive imbalance makes Vzz more positive, but uneven p orbitals, which aren't counted, often outweigh it.", "The gradient at Ir is less sure than the known error says.", "At Mg1, Mg2, Mg3, Mg4, Mg5, Mg6, Ag1, Ag2 and Ag3, a coarser mesh of k-points may change the gradient by up to a quarter, or by 0.04 × 10²¹ V/m² where it is small.", "Where the asymmetry is near 1, Vzz's sign and axis say little."]}, "run_times": {"this_property": ["r²SCAN single point with electric field gradients (20 atoms, 540 k-points): 46 s on 16 vCPUs (Intel Xeon).", "r²SCAN single point with electric field gradients on a coarser k-mesh as a check (20 atoms, 240 k-points): 3.4 min on 4 vCPUs (Intel Xeon).", "r²SCAN single point (20 atoms, 240 k-points): 38 s on 16 vCPUs (Intel Xeon).", "Together these used 36 vCPU-minutes."]}}